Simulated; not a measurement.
{"formula": "Mg3(BO3)(OH)3", "space_group": "P6_3/m", "property": "large polarons", "method": {"name": "r²SCAN, by Fröhlich's model and Feynman's solution of it, from the band masses, the Born charges and the vibrations at Γ", "program": "dft", "known_error": "In our tests on six simple semiconductors and halides, the electrons' coupling lay within 20% of the value that follows from measurements in five (listed by Devreese, arXiv:cond-mat/0004497) and was half of it in CuCl (whose measured phonon we took from memory), and holes, edges of d or f bands and compounds of Pb, Bi or Po weren't tested."}, "notes": ["Masses are in electron masses, at the polar phonons' energy from each band edge, and α is the Fröhlich coupling. The model leaves out short-range forces, which can trap a carrier whatever its α.", "Here k is in the reciprocal vectors of the cell that is given.", "The remaining notes are on the crystal's structure and ground state.", "The gap in r²SCAN is typically 20 to 30% too narrow, by our tests."], "values": {"electron_frohlich_coupling": 2.92, "electron_polaron_binding_meV": 258, "electron_polaron_mass_m_e": 1.6, "hole_frohlich_coupling": null, "hole_polaron_binding_meV": null, "hole_polaron_mass_m_e": null, "mean_longitudinal_polar_phonon_meV": 85}, "structure": {"cell": {"a": 9.013, "c": 3.15}, "sites": [["Mg", "6h", 0.3767, 0.0336, 0.25], ["H", "6h", 0.1712, 0.1667, 0.25], ["B", "2c", "1/3", "2/3", 0.25], ["O", "6h", 0.1572, 0.6013, 0.25], ["O", "6h", 0.292, 0.2064, 0.25]], "relaxed_in": "r²SCAN", "starting_structure": "a calculated one from the Materials Project"}, "ground_state": {"method": "r²SCAN", "program": "dft", "energy_above_hull_meV_per_atom": 11, "magnetic_order": "none"}, "notes_on_the_results": {"notes": ["ε∞ is 2.62 and ε₀ is 8.00, and 1/ε∞ − 1/ε₀, as a mean over directions, is 0.254. The longitudinal polar modes that screen most lie between 68 and 159 meV.", "Electrons, at Γ: the conductivity mass is 0.87, and α uses ⟨√m⟩² = 0.80. Summed over the polar modes, α is 2.92, and with a mean phonon of 85 meV the length √(ħ/2mω) is 7.5 Å. The polaron is bound by 258 meV, and its mass is 1.6.", "Holes, at a point near k = (0.13, 0.2, 0.23): the conductivity mass is 68, and α uses ⟨√m⟩² = 28. Summed over the polar modes, α is 17.21, and with a mean phonon of 85 meV the length √(ħ/2mω) is 1.3 Å. The polaron is bound by 2900 meV, and its mass is 120000. With the band's anisotropy, the coupling adds to the polaron's mass, to first order, as α = 20.51 would in a round band. By direction and band, the masses run from about 12 to 100 or more, so one mass stands for them only roughly. The polaron's binding and mass are unsure, since so strongly coupled a carrier may well trap itself and hop, which a large polaron's model doesn't describe. Many carriers would lie further from the edge than the band was followed, so the conductivity mass and the polaron's mass are rough. None of these numbers for the holes counts as a value, since in some directions their band turns back short of the energy at which its mass is fitted, so that the fitted masses jump from one direction to the next.", "Each band within 0.12 eV of an edge is calculated out to 0.4 Å⁻¹ from it, and interpolated smoothly between the calculated directions. The conductivity mass is from the carriers' mean squared speed in those bands, by Boltzmann's weights. Their kT is set to two fifths of the phonons' energy, so that a parabolic band's current would be carried at that energy.", "For the coupling and the range of masses, a band is taken as a parabola in each direction, which understates α and the polaron's mass where it flattens further out. Where it doesn't reach the phonons' energy, the parabola is fitted where it comes nearest to that, and is rough. In the coupling, a split-off band counts by its Boltzmann factor at 300 K, or is left out if it's over 0.04 eV away and flat in some direction. A polaron's mass is the conductivity mass times the factor that Feynman's whole solution gives for the ellipsoid that best fits its band."]}, "run_times": {"this_property": ["r²SCAN DFPT Γ-point phonons, permittivity and Born charges with their ground state (26 atoms, 63 k-points, further k-points of its own for the field's response): 34 s on 16 vCPUs (AMD EPYC).", "r²SCAN single point with band energies, 2 runs (26 atoms, 63 k-points): 7 s (bands at 49 k-points) and 17 s (bands at 393 k-points) on 16 vCPUs (AMD EPYC).", "r²SCAN single point with band energies (26 atoms, 63 k-points, bands at 1 k-point): 10 s on 4 vCPUs (AMD EPYC).", "Together these used 16 vCPU-minutes."]}}